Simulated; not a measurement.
{"formula": "RbSbTeO6", "space_group": "P312", "property": "refractive index and optical absorption", "method": {"name": "r²SCAN by independent particles, moved to HSE06's gap, without excitons, local fields, phonons or spin–orbit coupling", "program": "dft", "known_error": "In our tests on 54 crystals with direct gaps over 1.2 eV, it missed the refractive index measured below the gap by 3% on average, while Abbe numbers were about a quarter too high, and absorption near the edge was often only half the measured."}, "notes": ["If p, d or f levels of Sb and Te form a band edge, spin–orbit coupling mixes them, which can brighten a weak or forbidden transition, though not one that parity forbids.", "The remaining notes are on the crystal's structure and ground state.", "The gap in r²SCAN is typically 20 to 30% too narrow, by our tests."], "structure": {"cell": {"a": 5.255, "c": 6.38}, "sites": [["Rb", "1a", 0, 0, 0], ["Sb", "1d", "1/3", "2/3", 0.5], ["Te", "1f", "2/3", "1/3", 0.5], ["O", "6l", 0.3887, 0.0083, 0.6728]], "relaxed_in": "r²SCAN", "starting_structure": "a calculated one from the Alexandria database"}, "values": {"refractive_index_at_long_wavelengths": 1.71, "electronic_permittivity": 2.92, "refractive_index_at_589_nm": 1.73, "refractive_index_at_589_nm_by_polarisation": {"across c": 1.75, "along c": 1.69}, "birefringence_at_long_wavelengths": 0.055, "birefringence_at_589_nm": 0.06, "abbe_number": 42, "onset_of_direct_absorption_at_1_per_μm_eV": 5.24, "onset_above_band_gap_eV": 0.66, "onset_of_direct_absorption_at_10_per_μm_eV": 5.46, "direct_absorption_at_589_nm_per_μm": 0, "efficiency_of_an_ideal_solar_cell_0.5_μm_thick_by_direct_absorption_percent": 0.0}, "ground_state": {"method": "r²SCAN", "program": "dft", "energy_above_hull_meV_per_atom": 24, "magnetic_order": "none"}, "notes_on_the_results": {"notes": ["Every transition is moved up by 1.07 eV, which makes the least direct gap 4.73 eV, as in HSE06. The band gap in HSE06 is 4.57 eV, and without phonons nothing is absorbed between the two.", "The transition across r²SCAN's least direct gap, at Γ, is forbidden or nearly so: its Kane energy 2|p|²/m is under 0.01 eV. The first transition at that point whose mean Kane energy is 1 eV or more lies 0.56 eV higher.", "Direct absorption that is under 1 per μm, but can still matter in a thick piece, begins at the least direct gap of 4.73 eV.", "The polarisations' onsets lie close together: their spread, from where one reaches 1 per μm to where all do, is 0.07 eV.", "Up to 12 eV, the mean ε₂, smoothed by 0.1 eV, has peaks of 1.8 at 6.3 eV, 5.4 at 10.4 eV and 3.2 at 11.8 eV.", "The onsets share the error of HSE06's gap. In our tests on crystals other than halides to which it gave 4 to 6 eV, HSE06 missed 14 measured band gaps by 0.4 eV on average, nearly always too narrow, and 28 edges of absorption by as much, either way.", "The remaining notes are on the crystal's structure and ground state.", "The crystal lies 24 meV per atom above another structure of this formula, one from our own calculations in space group Imma."]}, "run_times": {"this_property": ["HSE06 single point with band energies (9 atoms, 48 k-points, bands at 3 k-points): 16 s on 16 vCPUs (AMD EPYC).", "r²SCAN single point with independent-particle optics (9 atoms, 150 k-points, 75-point k-mesh for the optics, 70 bands, k·p interpolation between the k-points): 38 s on 4 vCPUs (Intel Xeon).", "r²SCAN single point with independent-particle optics (9 atoms, 150 k-points, 1 k-point for the optics, 18 empty bands): 20 s on 4 vCPUs (Intel Xeon).", "Together these used 8.1 vCPU-minutes."]}}